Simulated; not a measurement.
{"fragment": "Mo((CH3)3CN)2Cl2", "formula": "MoC8H18N2Cl2", "face": "Mo(110)", "about": "Part of a network of reactions for the thermal atomic layer deposition of Mo on itself. The slab was cut from the crystal at rev-vdW-DF2's lattice (a = 3.149 Å), and is 6.7 Å thick, with its lowest 50% of atoms held. In rev-vdW-DF2's tests of this slab with Cl, CO and an adatom, a finer k-mesh than the energies' moved an energy of adsorption by up to 0.03 eV (1.5%), a wider cell (where the site was the same) by 0.02 eV (0.8%), and more held layers by 0.02 eV (0.9%), where the percentages are of those energies' mean size. ", "method": "Plane-wave PAW DFT. rev-vdW-DF2 made the structures and vibrations, from starts that learned potentials proposed, and r²SCAN+rVV10, optB88-vdW and RPBE are single points on those structures. optB88-vdW is close kin to rev-vdW-DF2, so their agreement shows little, and RPBE has no dispersion, so it binds large fragments too weakly. A star marks what is adsorbed. Each fragment is alone in its cell on a clean face, where a film that grows is crowded and rough. Energies are electronic, with no zero-point energy unless they say so. The slab is Mo100, with its lowest 50 atoms held, in a cell of 1.75 nm² by 25 Å, with a dipole correction. Its k-mesh is 2×2 shifted for structures and 3×3 for energies, which are extrapolated from a Gaussian smearing of 0.2 eV. Each energy had a search for lower electronic states. rev-vdW-DF2's also tested for a magnet, and the other methods have spin only where it found one. Free molecules and solids were relaxed in rev-vdW-DF2 too, in cells and meshes of their own, and each method has one cutoff for them and the slab. Atoms count as bonded within 1.22 times the sum of their covalent radii plus 0.1 Å, and hollows of different stacking aren't told apart. Wavenumbers are with the slab held still, so by the reduced mass the stretch of a bond to one of its atoms is too low, by up to about half where that atom is much the lighter.", "search": "The learned potential PET-MAD relaxed 112 starts, which were made by bringing the free molecule down onto the face, and as that could put its centre on the slab, 72 more that were docked. It then tried 96 changes to the lowest. Another learned potential relaxed 144 more starts. DFT relaxed 5 of the proposed structures.", "known_errors": ["Against 9 binding energies of H, O and small molecules on Ru, Rh and Ir, derived from measurements, the mean absolute error was 0.33 eV (29% of the mean size) in rev-vdW-DF2, 0.49 (43%) in r²SCAN+rVV10, 0.33 (29%) in optB88-vdW and 0.29 (25%) in RPBE. In rev-vdW-DF2, all of them were too strong. RPBE's error is mostly that of NH₃ and two alkanes, which it binds too weakly or not at all. In rev-vdW-DF2, 7 differences between them of over 0.2 eV (0.61 on average) were 25% off, and 100% had the right sign. So rev-vdW-DF2 missed our pass mark (0.2 eV and 25%, with differences under 50% off and 85% right in sign). Trends between faces are barely tested. No measured case had a halogen, a precursor or a large ligand, or was on Mo or a compound.", "In all 26 whole reactions that were checked against tabulated enthalpies (of metal halides, carbonyls and RuO₄), all four methods put the way from the gaseous precursor to the film too far uphill, by a mean 1.6 to 1.9 eV a molecule (47% to 57% of the mean size). Their spread doesn't show this error, and how it's shared among the steps is unknown.", "A random 75 early fragments were searched again, about three times as hard and from another seed. In rev-vdW-DF2 that found a state over 0.1 eV lower (3% of a mean formation energy) in 6 of them, by at most 0.8 eV. The larger ones among them had had about 50 to 65 starts on PET-MAD, where later ones have 112."], "first_starts_that_became_something_else_on_PET-MAD": {"Mo((CH3)3CN)2Cl* + Cl*": 38, "Mo((CH3)3CN)2* + 2 Cl*": 20}, "adsorption_energy_eV": {"reaction": "Mo((CH3)3CN)2Cl2(g) → Mo((CH3)3CN)2Cl2*", "rev-vdW-DF2": -5.53, "r²SCAN+rVV10": -6.12, "optB88-vdW": -5.54, "RPBE": -2.32, "range": "3.80 eV, 78% of their mean size (0.59 eV without RPBE)", "signs": "agree"}, "formation_energy_eV": {"reaction": "Mo(solid) + 8 CH4(g) + 2 NH3(g) + 2 HCl(g) → Mo((CH3)3CN)2Cl2* + 11 H2(g)", "rev-vdW-DF2": -0.2, "r²SCAN+rVV10": 0.09, "optB88-vdW": -0.56, "RPBE": 4.52, "range": "5.08 eV, 378% of their mean size (0.65 eV without RPBE)", "signs": "differ"}, "desorption": {"about": "Whole, by detailed balance with an ideal gas, assuming that every collision sticks with no barrier, on 15 sites a nm². It may react sooner. The adsorbate's atoms vibrate harmonically on a rigid slab, with imaginary modes and those under 50 cm⁻¹ raised to that, which understates the entropy of what is loosely bound.", "°C": [200, 300, 400], "rev-vdW-DF2_zero_point_change_on_adsorbing_eV": -0.07, "free_energy_of_adsorption_at_10_Pa_eV": {"rev-vdW-DF2": [-4.0, -3.67, -3.34], "r²SCAN+rVV10": [-4.59, -4.26, -3.93], "optB88-vdW": [-4.0, -3.67, -3.35], "RPBE": [-0.78, -0.45, -0.13]}, "log10_rate_constant_per_s": {"rev-vdW-DF2": [-38.9, -28.6, -21.4], "r²SCAN+rVV10": [-45.2, -33.8, -25.9], "optB88-vdW": [-39.0, -28.7, -21.5], "RPBE": [-4.7, -0.4, 2.6], "range": [40.5, 33.4, 28.5], "range_without_RPBE": [6.3, 5.2, 4.5]}}, "in_rev-vdW-DF2": {"bonded": "Mo to 3 Mo; N to 1 Mo (×2); Cl to 3 Mo (×2)", "bonds_to_the_slab_Å": {"Mo1–Mo(s)": [2.55, 2.68, 2.68], "N15–Mo(s)": [1.99], "N29–Mo(s)": [2.0], "Cl30–Mo(s)": [2.57, 2.7, 2.88], "Cl31–Mo(s)": [2.55, 2.69, 2.91]}, "own_bonds_Å": {"C2–C6": 1.53, "C6–C7": 1.54, "C6–C11": 1.53, "Mo1–N15": 1.95, "C6–N15": 1.47, "C16–C20": 1.54, "C20–C21": 1.53, "C20–C25": 1.53, "Mo1–N29": 1.94, "C20–N29": 1.47, "Mo1–Cl30": 2.74, "Mo1–Cl31": 2.78}, "bader_charge_e": -1.82, "bader_charges_e": {"Mo1": 1.06, "C2": -0.01, "C6": 0.36, "C7": 0.01, "C11": 0.02, "N15": -1.13, "C16": 0.01, "C20": 0.36, "C21": 0.02, "C25": 0.01, "N29": -1.13, "Cl30": -0.63, "Cl31": -0.63}, "work_function_eV": {"clean": 4.84, "with_it": 3.88}, "d_band_centre_of_the_bonded_atoms_when_clean_eV": -0.2, "largest_move_of_a_slab_atom_Å": 0.23, "wavenumbers_cm-1": "48 58 63 65 74 84 99 116 120 135 150 169 174 184 193 199 205 211 222 236 254 266 275 283 294 322 341 358 360 381 388 490 495 506 516 601 632 772 775 880 880 896 898 907 922 966 972 982 984 1005 1006 1145 1150 1185 1186 1191 1195 1300 1310 1326 1337 1354 1360 1386 1396 1400 1404 1415 1424 1428 1431 1438 1444 1448 1450 2722 2752 2857 2876 2919 2943 2952 2954 2966 2969 2990 2997 3005 3007 3010 3014 3018 3022", "poses_and_their_eV_above_it_on_the_structures_mesh": [["Mo to 4 Mo; N to 2 Mo; N to 3 Mo; Cl to 3 Mo; Cl to 2 Mo", -0.01], ["Mo to 3 Mo; N to 1 Mo (×2); Cl to 3 Mo (×2)", 0.0], ["Mo to 3 Mo; N to 2 Mo (×2); Cl to 2 Mo; Cl to 3 Mo", 0.36]], "structure_Å": "Mo1 0.00 0.00 2.14; C2 -1.48 -3.86 3.04; H3 -2.42 -3.35 2.78; H4 -1.16 -4.54 2.21; H5 -1.67 -4.52 3.91; C6 -0.36 -2.85 3.35; C7 -0.77 -2.05 4.59; H8 -0.86 -2.71 5.47; H9 -0.02 -1.28 4.83; H10 -1.74 -1.56 4.44; C11 0.96 -3.60 3.60; H12 1.77 -2.89 3.81; H13 1.25 -4.19 2.71; H14 0.86 -4.29 4.45; N15 -0.16 -1.94 2.21; C16 2.05 0.54 4.66; H17 1.03 0.93 4.78; H18 2.64 0.86 5.53; H19 2.02 -0.56 4.65; C20 2.67 1.07 3.35; C21 2.80 2.59 3.44; H22 3.27 3.00 2.52; H23 1.81 3.07 3.55; H24 3.44 2.88 4.29; C25 4.06 0.45 3.17; H26 4.60 0.93 2.32; H27 4.70 0.63 4.05; H28 4.00 -0.64 2.99; N29 1.81 0.70 2.22; Cl30 -0.76 2.63 2.14; Cl31 -2.78 -0.15 2.14; Mo(s) -1.09 0.78 -0.03; Mo(s) -0.16 -1.86 0.22; Mo(s) 1.71 0.77 0.22; Mo(s) -2.03 3.39 0.04; Mo(s) 0.75 3.34 0.01; Mo(s) -3.87 0.80 0.04; Mo(s) -2.90 -1.79 0.01"}, "doubts": ["Some of these results are doubtful; see the notes after them."], "notes_on_the_results": {"doubts": ["In DFT 1 of its 5 starts didn't stay whole, and the lowest of those became Mo((CH3)3CN)2Cl* + Cl*, so this minimum may be a high and short-lived one, whose energy is no guide to how strongly the face binds it."]}, "run_times": ["a search for a fragment's poses with the learned potential PET-MAD (131 atoms): 2,173 s on 16 vCPUs (AMD EPYC).", "relaxations with a learned potential, and not DFT (131 atoms): 30 s on one shared H100.", "rev-vdW-DF2 relaxation of a slab, 6 runs (100 to 131 atoms): 112 to 961 s each on 16 vCPUs (AMD EPYC).", "rev-vdW-DF2 single point on a slab, with a search for lower electronic states, 4 runs (100 to 131 atoms): 64 to 859 s each on 16 vCPUs (AMD EPYC).", "r²SCAN+rVV10 single point on a slab, with a search for lower electronic states, 2 runs (100 to 131 atoms): 253 to 479 s each on 16 vCPUs (AMD EPYC).", "optB88-vdW single point on a slab, with a search for lower electronic states, 2 runs (100 to 131 atoms): 78 to 186 s each on 16 vCPUs (AMD EPYC).", "RPBE single point on a slab, with a search for lower electronic states, 2 runs (100 to 131 atoms): 63 to 134 s each on 16 vCPUs (AMD EPYC).", "rev-vdW-DF2 force constants of an adsorbate by finite differences in the DFT code, 6 runs (131 atoms): 1,208 to 1,862 s each on 16 vCPUs (AMD EPYC)."]}